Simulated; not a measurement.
{"formula": "AgAuF4", "space_group": "C2/c", "property": "orbital make-up of the electronic states", "method": {"name": "r²SCAN+rVV10, with Löwdin's projections of the states", "program": "our DFT code", "known_error": "In our tests on 61 crystals, our DFT code and VASP agreed within 0.05 eV on a centre and 1 point on a share nine times in ten, but another choice of orbitals often changes a share by 10 to 60% of itself, and typically moves a centre by 0.1 eV, or by 0.3 for an early metal's d and 0.7 for a metal's p."}, "notes": ["Our DFT code projects the states on free atoms' orbitals, made orthogonal by Löwdin's method, and our own script averages over energy, so counts and shares are approximate.", "A shell's centre is the mean energy of the middle 80% of its filled states, over all its element's atoms, and its marks are the means around their 10% and 90% points. Its count includes its share of the bonds, so a formally empty shell has one too.", "What a shell has below the lowest energy that is counted, as in the 2s bands of N, O and F, is left out, so its count can be short.", "Energies are from the valence-band top, and states are counted down to −12 eV. A shell may have gaps between its marks, so its centre is a mean and needn't be a level. Weight in a distant band can pull a mark far out, and the centre too.", "The shares of the highest filled and the lowest empty state are means over any states that are degenerate with them. Those within 0.3 eV can differ, since a flatter band nearby can outweigh that state.", "The rest of the states lies in shells that aren't named, such as most elements' outer s, or in no orbital, as between the atoms. Most metals' empty p shells aren't projected on, so their neighbours' counts and shares take in part of that weight.", "These states are calculated without spin–orbit coupling, which would split Au 5d.", "The remaining notes are on the crystal's structure and ground state.", "r²SCAN+rVV10 puts Cu's and Ag's filled d levels too high, so such a compound's gap is typically 1 to 2 eV too narrow, and can close."], "values": {"filled_shells": {"Ag 4d": {"electrons_per_atom": 9.9, "centre_eV": -0.9, "lower_mark_eV": -2.3, "upper_mark_eV": -0.4}, "Au 5d": {"electrons_per_atom": 8.7, "centre_eV": -4.01, "lower_mark_eV": -7.1, "upper_mark_eV": -1.7}, "F 2p": {"electrons_per_atom": 5.6, "centre_eV": -4.22, "lower_mark_eV": -6.8, "upper_mark_eV": -1.8}}, "shares_within_0.3_eV_of_the_valence_band_top_percent": {"Ag 4d": 76, "F 2p": 21, "Au 5d": 3, "the rest": 1}, "shares_within_0.3_eV_of_the_conduction_band_bottom_percent": {"Au 5d": 48, "F 2p": 46, "Ag 4d": 1, "the rest": 4}, "shares_of_the_highest_filled_state_percent": {"Ag 4d": 68, "F 2p": 27, "Au 5d": 5}, "shares_of_the_lowest_empty_state_percent": {"Au 5d": 50, "F 2p": 45, "the rest": 5}}, "structure": {"cell": {"a": 9.419, "b": 4.086, "c": 8.497, "beta": 96.52}, "sites": [["Ag", "4e", 0, 0.2358, 0.25], ["Au", "4c", 0.25, 0.25, 0], ["F", "8f", 0.0511, 0.2679, 0.9119], ["F", "8f", 0.2369, 0.3905, 0.6462]], "relaxed_in": "r²SCAN+rVV10", "starting_structure": "a calculated one from the Open Quantum Materials Database"}, "ground_state": {"method": "r²SCAN+rVV10", "program": "our DFT code", "energy_above_hull_meV_per_atom": 42, "magnetic_order": "none"}, "notes_on_the_results": {"notes": ["The remaining notes are on the crystal's structure and ground state.", "The crystal lies 42 meV per atom above another structure of this formula, a measured one (COD 4331391) in space group I4/mcm."]}, "run_times": {"this_property": ["Our DFT code, r²SCAN+rVV10 single point with density of states (12 atoms, 147 k-points, 1,575-point k-mesh for the density of states): 25 s on 16 vCPUs (AMD EPYC)."]}}